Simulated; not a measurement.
{"formula": "Y6PdZn5", "space_group": "Immm", "property": "optical response and colour of a metal", "method": {"name": "r²SCAN", "program": "dft", "known_error": "In our tests on 21 metals, its reflectance near 633 nm missed the measured one by 4 percentage points in the median, but by 19 to 28 in copper, TiN and AuAl₂, and in an earlier test by 38 in VN."}, "notes": ["The spectrum is that of independent particles, without local fields or spin–orbit coupling. The free electrons' damping isn't calculated, but taken as 0.1 eV. The transitions between bands are smeared by 0.1 eV, and their lifetimes, which would smooth peaks and dips, are left out.", "A reflectance is a flat surface's at normal incidence, and the colour is that of its mirror reflection in daylight. They and ε are means over polarisations. The film is free-standing and has that mean ε, and the sunlight is AM1.5G. The sphere is far smaller than the wavelength, and a value for a range is a mean over photon energy. The dip is the lowest clear local minimum from 390 to 750 nm, and its place is only rough.", "The lowest plasmon is taken as the first energy at which ε₁ rises through zero with an ε₂ under 2, or under 5 if that zero is sharp. The strongest peak of energy loss can lie far higher. Over 8 eV ε₁ often grazes zero, so the plasmon can be many eV wide, and another zero could have counted. Its energy hasn't been tested against measurement."], "values": {"unscreened_plasma_energy_of_free_electrons_eV": 3.27, "least_unscreened_plasma_energy_over_polarisations_eV": 3.05, "polarisation_of_plasmon_and_onset": "along a", "lowest_plasmon_eV": 12.49, "interband_onset_eV": null, "reflectance_percent": {"450 nm": 44, "550 nm": 45, "633 nm": 49, "650 nm": 49}, "permittivity_at_633_nm": {"ε1": -0.14, "ε2": 14}, "dip_in_reflectance": {"wavelength_nm": 400, "reflectance_percent": 42}, "interband_ε2": {"0.5 eV": 59, "0.75 eV": 33, "1 eV": 23, "1.25 eV": 17, "1.5 eV": 16, "2 eV": 14, "3 eV": 11, "5 eV": 5.9}, "plasmonic_quality_−ε1/ε2_at_633_nm": 0.01, "colour_CIELAB": {"L*": 74, "a*": 1, "b*": 2, "C*": 2}, "sunlight_absorbed_by_an_opaque_piece_percent": 46, "daylight_through_a_10_nm_film_percent": 33, "width_of_hyperbolic_range_eV": 0.0, "absorption_of_a_small_sphere_in_water_um2_per_um3": {"400 to 700 nm": 19, "700 to 1350 nm": 8.0}, "mean_interband_ε2_from_800_to_2500_nm": 26}, "structure": {"cell": {"a": 5.023, "b": 7.09, "c": 15.081}, "sites": [["Y", "4g", 0, 0.2461, 0], ["Y", "8l", 0, 0.2522, 0.3352], ["Pd", "2b", 0, 0.5, 0.5], ["Zn", "2c", 0.5, 0.5, 0], ["Zn", "4i", 0, 0, 0.1725], ["Zn", "4j", 0.5, 0, 0.3319]], "relaxed_in": "r²SCAN", "starting_structure": "a calculated one from the Alexandria database"}, "ground_state": {"method": "r²SCAN", "program": "dft", "energy_above_hull_meV_per_atom": 2, "magnetic_order": "none"}, "notes_on_the_results": {"notes": ["The free electrons' plasma energy is 3.27 eV (3.6 along a, 3.1 along b and 3.1 along c). The plasmon is given for light polarised along a, where the crystal conducts best. That polarisation's ε₁ first rises through zero at 1.57 eV, but with an ε₂ of 15 that is too damped to count as a plasmon. The lowest zero that is sharp, or has little loss, is the plasmon at 12.49 eV.", "For light polarised along a, the ε₂ of the transitions between bands is already over 1 at 0.3 eV, the lowest energy that is looked at, so no onset is given. A clear window, in which it stays under 1 just above the plasmon, is looked for only where the plasmon lies under 5 eV.", "At 633 nm, by axis, ε is 0.85 + 15i along a, −0.84 + 14i along b and −0.43 + 14i along c.", "The absorption of a small sphere of it in water has no strong, clear peak between 0.5 and 5 eV, but rises to 91 μm² per μm³ by 5 eV. The sphere's plasmon needs ε₁ near −3.5 and a small ε₂.", "From 1.58 eV to 2.10 eV, ε₁ is negative for one polarisation and positive for another, and that is the widest of several such stretches. But to count as hyperbolic it has to be larger in size than ε₂ in both, and no such range is 0.05 eV wide. Within that stretch it comes nearest at 1.88 eV, where ε is 1.2 + 15i along a, −1.0 + 15i along b and −0.37 + 15i along c."]}, "run_times": {"this_property": ["r²SCAN single point with independent-particle optics (12 atoms, 240 k-points, 120-point k-mesh for the optics, 184 bands, k·p interpolation between the k-points): 2.1 min on 4 vCPUs (AMD EPYC)."]}}